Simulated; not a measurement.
{"material": "amorphous Sb₃₃As₁₇Se₅₀", "family": "infrared chalcogenide glasses", "design": {"base": "Se", "second": "Sb", "second_percent": 33, "third": "As", "third_percent": 17, "fourth": null, "fourth_percent": 0}, "nominal_atomic_percent": {"As": 17.0, "Sb": 33.0, "Se": 50.0}, "method": "One cell of this glass, which learned potentials quenched from the melt and DFT then relaxed. One cell's values scatter about the glass's. The melts were cooled under a load, which was chosen to bring six trial glasses near their measured densities. So fast a quench leaves more disorder than a real glass has, and the composition may really crystallise or unmix. VASP then calculated the cells in r²SCAN+rVV10 at one k-point, without spin. A cell counts as relaxed if no force is over 0.15 eV/Å. A learned potential proposes how the ions follow a strain or a field, and directions in which it slides are pinned. That can leave one cell's modulus a fifth too high. The moduli are Voigt's averages, an upper bound. Neighbours are counted within 0.4 Å of the sum of their covalent radii but not across four-membered rings, and their means are over the atoms. The mean bond length averages each kind of bond's median. The formation energy is from the elements' crystals and molecules, whose runs had their own cutoff and k-meshes, with no correction. The electrons' responses are plain r²SCAN's. The spectrum is of independent electrons on a finer mesh, with the empty bands raised by HSE06's shift. Tauc's line is fitted where α is 100,000 to 400,000 per cm. The index is at 1550 nm, from that spectrum alone. The index leaves out the defects' absorption, below the Tauc gap or under 0.25 eV in r²SCAN. A nearly gapless cell's index can be a fifth from the others'.", "check_against_measurements": {"summary": "Against measurements on chalcogenide films and glasses, this method's mean error, and its root-mean-square error in a change, were: density 3% low and 4% (32 cases, and 1 with no value); Young's modulus 14% low and 20% (32 cases); index 7% high and 11% (18 cases); dielectric constant κ 4% high and 24% (8 cases, and 2 with no value); Tauc gap 22% low and 29% (27 cases). Over amorphous materials of all sorts, they were 1% high and 2% for 50 bond lengths, and 1% high and 13% for 53 coordination numbers. Between like materials the Tauc gap did no better than predicting no change. There were too few cases to judge dielectric constant κ. No formation energy or thermal conductivity was compared.", "properties": {"density": {"bar": "met", "least_change_taken_as_resolved": "10%"}, "Young's modulus": {"bar": "missed, with an error in a change of 20%, against a bar of 13% and 44% for predicting no change", "least_change_taken_as_resolved": "22%"}, "refractive index": {"bar": "missed, with an error in a change of 11%, against a bar of 3.5% and 22% for predicting no change", "least_change_taken_as_resolved": "13%"}, "mean bond length": {"bar": "missed, with an error in a change of 2.7% among films, against a bar of 2% and 22% for predicting no change", "least_change_taken_as_resolved": "4%"}, "mean coordination number": {"bar": "missed, with an error in a change of 13% (15% among films), against a bar of 10% and 69% for predicting no change", "least_change_taken_as_resolved": "17%"}}, "failed": {"Tauc gap, between like materials": "an error in a change of 29%, against a bar of 9% and 24% for predicting no change"}}, "atoms_in_the_cell": {"As": 17, "Sb": 33, "Se": 50}, "density_g_per_cm3": 5.166, "youngs_modulus_gpa": 19.335, "mean_coordination": 2.6, "mean_bond_length_angstrom": 2.606, "formation_energy_ev_per_atom": -0.106, "bulk_modulus_gpa": 17.304, "shear_modulus_gpa": 7.359, "failures": [], "structure_from_the_learned_potential": {"cubic_cell_side_angstrom": 14.407, "positions_angstrom": {"As": [[3.413, 10.056, 5.405], [5.317, 6.695, 5.157], [4.577, 1.891, 11.763], [8.514, 3.132, 12.322], [9.916, 4.502, 13.859], [7.355, 5.615, 6.06], [6.494, 4.35, 13.138], [10.563, 2.535, 3.934], [3.247, 10.374, 11.001], [7.494, 9.922, 6.699], [5.301, 8.782, 6.422], [10.325, 7.91, 11.262], [4.308, 8.114, 8.554], [11.517, 12.905, 9.748], [4.925, 4.239, 11.174], [1.576, 0.373, 12.99], [3.118, 5.172, 12.562]], "Sb": [[4.721, 14.316, 8.847], [3.518, 2.407, 5.343], [1.069, 0.157, 8.577], [13.37, 11.073, 0.965], [6.389, 13.232, 0.877], [11.014, 3.384, 6.472], [13.073, 12.496, 5.968], [9.994, 14.042, 7.853], [11.108, 5.401, 11.017], [7.506, 2.106, 6.432], [1.042, 3.599, 11.934], [2.039, 9.377, 7.71], [3.873, 3.839, 1.92], [3.995, 5.702, 7.355], [4.396, 8.497, 12.517], [14.372, 2.55, 3.842], [8.235, 9.176, 0.427], [0.039, 6.728, 9.531], [11.2, 13.885, 12.927], [1.712, 14.084, 1.969], [11.121, 8.334, 7.344], [8.567, 11.153, 11.481], [8.24, 7.167, 12.792], [1.237, 10.873, 12.753], [12.197, 8.508, 13.079], [7.986, 6.286, 2.6], [0.618, 5.515, 1.028], [13.537, 6.306, 4.509], [7.606, 12.278, 4.126], [11.848, 2.632, 14.333], [3.131, 10.081, 1.736], [11.628, 9.779, 3.785], [4.881, 12.38, 11.623]], "Se": [[1.657, 8.766, 0.039], [9.978, 7.598, 1.611], [5.544, 2.259, 14.025], [12.01, 12.226, 2.809], [6.597, 11.637, 9.791], [6.46, 1.36, 10.376], [8.855, 4.412, 10.289], [10.219, 0.744, 0.59], [11.948, 1.791, 11.867], [6.54, 8.1, 11.04], [2.476, 4.601, 4.114], [13.481, 12.146, 8.565], [6.022, 11.138, 13.707], [0.901, 7.032, 7.087], [2.727, 8.45, 3.747], [10.498, 12.13, 6.124], [8.693, 12.367, 1.802], [4.392, 1.547, 2.988], [8.854, 13.718, 11.793], [8.91, 0.878, 4.591], [13.855, 5.365, 13.101], [1.222, 11.624, 2.791], [8.48, 4.031, 1.336], [7.975, 9.666, 4.359], [1.637, 3.095, 0.752], [6.497, 3.75, 4.68], [11.045, 6.844, 5.117], [1.333, 0.886, 5.356], [11.943, 6.014, 8.507], [8.53, 8.007, 7.767], [12.339, 0.947, 3.802], [10.889, 10.558, 13.965], [3.233, 13.432, 14.336], [0.555, 4.211, 9.455], [5.191, 12.389, 3.047], [2.579, 12.795, 7.576], [6.377, 4.943, 8.164], [0.906, 13.434, 11.16], [2.734, 7.004, 11.07], [6.179, 7.539, 1.238], [13.556, 9.976, 5.592], [13.289, 8.708, 2.117], [13.749, 9.744, 11.326], [12.004, 1.254, 7.575], [3.084, 1.92, 8.891], [5.706, 0.211, 6.353], [13.579, 4.023, 5.987], [14.174, 14.222, 0.155], [12.793, 4.984, 2.333], [10.398, 10.804, 9.645]]}}, "structure_relaxed_by_dft": {"cubic_cell_side_angstrom": 14.375, "positions_angstrom": {"As": [[3.252, 10.082, 5.35], [5.259, 6.717, 5.247], [4.514, 1.904, 11.803], [8.513, 3.038, 12.39], [9.887, 4.481, 13.904], [7.386, 5.819, 6.18], [6.51, 4.348, 13.17], [10.691, 2.482, 3.826], [3.137, 10.301, 10.968], [7.313, 10.15, 6.481], [5.169, 8.893, 6.394], [10.291, 7.742, 11.162], [4.236, 8.271, 8.572], [11.642, 12.875, 9.82], [4.97, 4.224, 11.17], [1.565, 0.373, 12.921], [3.162, 5.175, 12.553]], "Sb": [[4.782, 14.234, 8.808], [3.59, 2.558, 5.441], [1.055, 0.051, 8.557], [13.245, 10.84, 1.271], [6.589, 13.326, 0.448], [11.044, 3.445, 6.373], [12.986, 12.416, 5.73], [10.063, 14.138, 8.029], [11.199, 5.243, 10.872], [7.585, 2.143, 6.466], [1.095, 3.567, 11.911], [1.88, 9.389, 7.659], [3.931, 3.875, 1.973], [4.02, 5.768, 7.527], [4.392, 8.458, 12.447], [0.06, 2.617, 3.962], [8.212, 9.06, 0.366], [14.226, 6.617, 9.368], [11.226, 13.733, 13.091], [1.756, 14.003, 1.95], [10.942, 9.165, 6.907], [8.503, 11.051, 11.462], [8.177, 7.075, 12.65], [1.2, 10.794, 12.817], [12.125, 8.328, 13.053], [7.825, 6.195, 2.599], [0.664, 5.455, 1.019], [13.544, 6.552, 4.29], [7.6, 12.326, 3.824], [11.869, 2.664, 14.372], [3.134, 9.933, 1.794], [11.067, 9.442, 3.961], [4.803, 12.318, 11.431]], "Se": [[1.772, 8.64, 0.013], [9.859, 7.474, 1.628], [5.538, 2.263, 14.071], [11.808, 12.09, 2.978], [6.649, 11.701, 9.663], [6.431, 1.178, 10.554], [9.001, 4.063, 10.228], [10.309, 0.735, 0.741], [11.995, 1.62, 11.968], [6.52, 8.168, 10.925], [2.514, 4.671, 4.145], [13.47, 12.081, 8.488], [5.95, 11.134, 13.492], [0.907, 6.995, 6.994], [2.584, 8.361, 3.821], [10.41, 12.245, 6.242], [8.754, 12.352, 1.521], [4.444, 1.621, 3.127], [8.827, 13.578, 12.043], [8.913, 0.965, 4.509], [13.854, 5.301, 13.059], [1.237, 11.545, 2.816], [8.445, 3.904, 1.379], [7.699, 9.685, 4.128], [1.74, 3.049, 0.766], [6.555, 3.86, 4.809], [11.102, 6.92, 5.124], [1.452, 0.979, 5.502], [11.819, 5.986, 8.455], [8.412, 8.41, 7.653], [12.471, 0.883, 3.858], [10.784, 10.33, 14.015], [3.235, 13.398, 14.24], [0.658, 4.155, 9.433], [5.296, 12.659, 2.657], [2.592, 12.686, 7.51], [6.457, 5.14, 8.311], [0.908, 13.307, 11.148], [2.711, 6.967, 11.051], [6.075, 7.416, 1.184], [13.429, 9.864, 5.455], [13.158, 8.368, 2.096], [13.685, 9.69, 11.394], [12.036, 1.371, 7.59], [3.106, 1.809, 9.003], [5.747, 0.29, 6.331], [13.527, 4.136, 5.971], [14.194, 14.215, 0.182], [12.828, 4.891, 2.323], [10.457, 10.807, 9.707]]}}, "run_times": ["melt and quench on a learned NEP in LAMMPS, and an anneal on PET-MAD-S 1.6, 6 runs (100 atoms): 1,118 to 1,229 s each on 4 vCPUs (AMD EPYC).", "r²SCAN+rVV10 relaxation in VASP, 6 runs (100 atoms): 502 to 1,097 s each on 16 vCPUs (AMD EPYC, Intel Xeon).", "r²SCAN response to a field in VASP, 4 runs (100 atoms): 1,803 to 2,129 s each on 16 vCPUs (AMD EPYC).", "r²SCAN+rVV10 force constants in VASP, 4 runs (100 atoms): 395 to 721 s each on 16 vCPUs (AMD EPYC, Intel Xeon).", "r²SCAN+rVV10 elastic constants in VASP, 6 runs (100 atoms): 589 to 1,351 s each on 16 vCPUs (AMD EPYC, Intel Xeon).", "HSE06 levels in VASP, 4 runs (100 atoms): 157 to 223 s each on 16 vCPUs (AMD EPYC, Intel Xeon).", "r²SCAN optical spectrum in VASP, 4 runs (100 atoms): 370 to 749 s each on 16 vCPUs (AMD EPYC, Intel Xeon)."]}